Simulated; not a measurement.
{"what": "The passage of one Au atom through monolayer 1T-ZrS₂ with one S vacancy in the upper face.", "series": ["Metals through monolayer 1T-ZrS₂ with one S vacancy in the upper face (the metal changes)", "Au through openings in monolayer 1T-ZrS₂ (the opening changes)", "Au through sheets with one chalcogen vacancy in the upper face (the sheet changes)"], "method": "Plane-wave PAW DFT in our DFT code, with a smooth cutoff about 420 eV, Gaussian smearing of 0.01 eV, a dipole correction and a search for lower electronic states at each minimum and top. Structures, and every value that names no other method, are from r²SCAN+rVV10 on Γ alone, at its own lattice constant. The values of HSE06+rVV10, rev-vdW-DF2, RPBE are single points at those structures, and not their own minima or saddles. HSE06's rVV10 has our DFT code's own fitted damping. RPBE has no dispersion. Each value under energies includes the change that r²SCAN+rVV10 gave on a Γ-centred 3×3 k-mesh. The periodic cell is neutral, with one guest, and the sheet free-standing, with no substrate, metal film or field. Energies are static, with no zero-point or thermal terms, and with collinear spin and no spin–orbit coupling.", "search": "The learned potential PET-MAD-S 1.6 proposed the structures: it dropped the atom on up to ten spots of each face (or of one, where they're alike) and put it at 16 random places in the sheet, all within 2.7 Å of the defect's middle, and relaxed 15 ways through, of which 1 had its minima relaxed in DFT. The minima and tops given here were then relaxed in r²SCAN+rVV10, with every atom free and the cell fixed, the tops by a climbing elastic band. The atom was also dropped into the widest channel in r²SCAN+rVV10 itself. The path is the lowest over all those hops, which may be joined through copies by symmetry. Hops that looked far lower than the highest weren't climbed. No path was tried on which the atom stays behind in place of one of the sheet's, so a lower route may exist.", "lab_check": "The barriers are unchecked, as we found no measured one for a metal's passage through a known opening. Against related measurements, mostly on supported sheets or bulk crystals, r²SCAN+rVV10 missed two of our marks. Taking a top under the free atom's energy plus 0.3 eV as passable, it gave 4 of 5 reported outcomes (3 of them inferred with DFT's help), but not the only one that was blocked, Au at bilayer silica. For K on graphene it gave a binding 46% (0.46 eV) stronger, and a height just over 7% lower, than those on graphite, against marks of 25% and 7%. It met our marks on 6 bond lengths in graphene's holes (1.2% off on average; 4 are EXAFS fits of N-doped carbon powders) and on adatoms' sites and magnetism (5 of 6 right, but not Co's site).", "known_errors": "The search can miss a lower path or minimum. A second one, with other random starts and twice the effort, moved 5 of 58 random cases' barriers by over 0.1 eV: one down by 0.4 eV (53%), and four up by 8 to 14%. Another learned potential led DFT to a barrier over 0.1 eV lower in 2 of 27 (by 4 to 5%), and to such a deeper minimum in 1 of 28 (by 7% of its binding). Cells about twice as large moved 10 barriers by 0.05 eV on average (1.5% of their mean, but 45% of the smallest), and their binding energies by up to 7%, though the cases that depend most on the k-mesh weren't among them. In 4 cases VASP, on the same structures, differed by up to 0.02 eV in the barrier (at most 8%) and up to 0.13 eV in the binding energy (29% of that one).", "definitions": "A minimum counts if the guest has pulled none of the sheet's atoms from its place and lies within 3.5 Å of the defect's axis, or else only where no other was found. A landing is the lowest such one that an atom dropped from that side relaxed into, which can lie within the sheet, or at which the proposed paths stopped at over 1.9 Å from the middle on that side, if the way from there has the same top. A barrier is the path's top over that landing, so it leaves out the energy to get away again afterwards. The binding energy is the free atom's and the empty sheet's, less that of the deepest minimum that counts, which needn't lie on the path. A height is over the sheet's middle plane, as that lies about the atom. The solid metal is fcc Au.", "empty_sheet": {"cell": "Zr16S31", "unstrained_lattice_constant_A": 3.678, "faces_are_alike": false, "widest_straight_channel_radius_to_the_nuclei_A": 2.06, "cell_moment_muB": {"r²SCAN+rVV10": 0.0, "HSE06+rVV10": 0.0, "rev-vdW-DF2": 0.0, "RPBE": 0.0}, "highest_filled_and_lowest_empty_level_from_the_upper_vacuum_eV": {"r²SCAN+rVV10": [-5.3, -5.15], "HSE06+rVV10": [-5.33, -5.0]}, "about": "This is the lowest form that was found from starts near the plain cut. One whose atoms have hopped to other sites could be lower.", "largest_move_as_the_opening_relaxed_A": 0.44}, "free_atom_moment_muB": {"r²SCAN+rVV10": 1.0, "HSE06+rVV10": 1.0, "rev-vdW-DF2": 1.0, "RPBE": 1.0}, "energies": {"barrier_from_above_eV": {"r²SCAN+rVV10": 2.78, "HSE06+rVV10": 2.71, "rev-vdW-DF2": 2.72, "RPBE": 2.91}, "barrier_from_below_eV": {"r²SCAN+rVV10": 0.28, "HSE06+rVV10": 0.21, "rev-vdW-DF2": 0.36, "RPBE": 0.6}, "binding_energy_eV": {"r²SCAN+rVV10": 4.35, "HSE06+rVV10": 4.11, "rev-vdW-DF2": 3.93, "RPBE": 2.97}, "top_over_the_free_atom_eV": {"r²SCAN+rVV10": -1.57, "HSE06+rVV10": -1.4, "rev-vdW-DF2": -1.21, "RPBE": -0.05}, "deepest_minimum_over_the_solid_metal_eV": {"r²SCAN+rVV10": -0.54}, "top_over_the_solid_metal_eV": {"r²SCAN+rVV10": 2.24}, "deepest_minimum_over_an_adatom_on_the_perfect_sheet_eV": {"r²SCAN+rVV10": -2.69, "HSE06+rVV10": -2.62, "rev-vdW-DF2": -2.41, "RPBE": -2.28}, "top_over_an_adatom_on_the_perfect_sheet_eV": {"r²SCAN+rVV10": 0.09, "HSE06+rVV10": 0.09, "rev-vdW-DF2": 0.31, "RPBE": 0.63}}, "agreement": {"barrier_from_above": "The 4 functionals span 0.20 eV (7% of r²SCAN+rVV10's value), and agree on the sign.", "binding_energy": "The 4 functionals span 1.38 eV (32% of r²SCAN+rVV10's value), and agree on the sign.", "top_over_the_free_atom": "The 4 functionals span 1.52 eV (97% of r²SCAN+rVV10's value), and agree on the sign."}, "rates": {"about": "log₁₀ of the passages a second of an atom at the upper landing, by Arrhenius's law with an assumed, and not calculated, attempt frequency of 10¹³ per second. It leaves out getting away on the far side, and the atom's leaving by easier ways.", "at_100_C": {"r²SCAN+rVV10": -24.5, "HSE06+rVV10": -23.6, "rev-vdW-DF2": -23.7, "RPBE": -26.3, "spread_in_decades": 2.7}, "at_400_C": {"r²SCAN+rVV10": -7.8, "HSE06+rVV10": -7.3, "rev-vdW-DF2": -7.4, "RPBE": -8.8, "spread_in_decades": 1.5}}, "landing_from_above": {"height_A": 1.61, "nearest_neighbours_A": {"Zr": [2.84, 2.84, 2.84]}, "guest_hirshfeld_moment_muB": 0.01, "guest_bader_charge_e": -0.58, "largest_move_of_a_sheet_atom_A": 0.2, "cell_moment_muB": {"r²SCAN+rVV10": 1.0, "HSE06+rVV10": 1.0, "rev-vdW-DF2": 1.0, "RPBE": 1.0}, "about_the_moments": "On the finer k-mesh r²SCAN+rVV10 gives the cell 0.78 μB, so these moments, and the splitting of any levels, come partly from the coarser one.", "highest_filled_and_lowest_empty_level_from_the_upper_vacuum_eV": {"r²SCAN+rVV10": [-5.22, -5.11], "HSE06+rVV10": [-5.24, -4.95]}}, "landing_from_below": {"height_A": -1.23, "nearest_neighbours_A": {"S": [2.45, 2.46, 2.46], "Zr": [2.69, 2.69, 2.69]}, "guest_hirshfeld_moment_muB": 0.0, "guest_bader_charge_e": -0.47, "largest_move_of_a_sheet_atom_A": 0.5, "cell_moment_muB": {"r²SCAN+rVV10": 1.0, "HSE06+rVV10": 1.0, "rev-vdW-DF2": 1.0, "RPBE": 1.0}, "about_the_moments": "On the finer k-mesh r²SCAN+rVV10 gives the cell 0.77 μB, so these moments, and the splitting of any levels, come partly from the coarser one.", "highest_filled_and_lowest_empty_level_from_the_upper_vacuum_eV": {"r²SCAN+rVV10": [-5.27, -5.17], "HSE06+rVV10": [-5.3, -5.03]}}, "top_of_the_path": {"height_A": -0.18, "nearest_neighbours_A": {"Zr": [2.56, 2.56, 2.56], "S": [2.61, 2.61, 2.61]}, "guest_hirshfeld_moment_muB": 0.02, "guest_bader_charge_e": -0.69, "largest_move_of_a_sheet_atom_A": 0.25, "cell_moment_muB": {"r²SCAN+rVV10": 1.0, "HSE06+rVV10": 1.0, "rev-vdW-DF2": 1.0, "RPBE": 1.0}, "about_the_moments": "On the finer k-mesh r²SCAN+rVV10 gives the cell 0.64 μB, so these moments, and the splitting of any levels, come partly from the coarser one.", "highest_filled_and_lowest_empty_level_from_the_upper_vacuum_eV": {"r²SCAN+rVV10": [-5.45, -5.29], "HSE06+rVV10": [-5.51, -5.16]}, "energy_of_bending_the_sheet_alone_eV": 1.33}, "path": {"about": "From above to below, in r²SCAN+rVV10, without the finer mesh. Energies count from the landing from above, and the images' include the smearing's entropy.", "steps": [{"minimum_eV": 0.0, "height_A": 1.61, "nearest_neighbours_A": {"Zr": [2.84, 2.84, 2.84]}}, {"hop": "climbed", "top_eV": 2.83, "images_height_A": [1.61, 0.98, 0.58, -0.18, -1.23, -1.24], "images_eV": [0.0, 0.88, 1.86, 2.83, 2.47, 2.47], "images_cell_moment_muB": [1.0, 1.0, 1.0, 1.0, 1.0, 1.0]}, {"minimum_eV": 2.48, "height_A": -1.23, "nearest_neighbours_A": {"S": [2.45, 2.46, 2.46], "Zr": [2.69, 2.69, 2.69]}}], "crosses_this_far_from_the_axis_A": 0.0}, "structures": {"about": "Cartesian positions in Å, from r²SCAN+rVV10, of the guest and of 24 of the sheet's atoms about its way.", "cell": [[14.714, 0.0, 0.0], [-7.357, 12.742, 0.0], [0.0, 0.0, 17.0]], "empty": ["Zr -2.12 1.22 -0.30", "S -1.79 -1.03 -1.42", "S -1.84 3.08 1.37", "S -3.85 2.22 -1.59", "Zr 0.00 -2.44 -0.30", "S 1.75 -3.13 1.37", "S 0.00 -4.44 -1.59", "Zr 2.12 1.22 -0.30", "S 3.59 0.05 1.37", "S 1.79 -1.03 -1.42", "Zr 0.00 4.25 0.01", "S 1.84 3.08 1.37", "S 0.00 2.06 -1.42", "S -1.85 5.32 -1.41", "Zr 3.68 -2.12 0.01", "S 3.68 -4.26 -1.41", "S 5.53 -1.05 -1.41", "S 3.85 2.22 -1.59", "S 1.85 5.32 -1.41", "S -3.59 0.05 1.37", "S -5.53 -1.05 -1.41", "Zr -3.68 -2.12 0.01", "S -1.75 -3.13 1.37", "S -3.68 -4.26 -1.41"], "landing_from_above": ["Au 0.00 0.00 1.50", "Zr -1.95 1.13 -0.22", "S -1.85 -1.07 -1.52", "S -1.81 3.10 1.40", "S -3.78 2.18 -1.50", "Zr 0.00 -2.25 -0.22", "S 1.78 -3.12 1.40", "S 0.00 -4.36 -1.50", "Zr 1.95 1.13 -0.22", "S 3.59 0.02 1.40", "S 1.85 -1.07 -1.52", "Zr 0.00 4.25 -0.04", "S 1.81 3.10 1.40", "S 0.00 2.14 -1.52", "S -1.87 5.31 -1.42", "Zr 3.68 -2.13 -0.04", "S 3.67 -4.27 -1.42", "S 5.53 -1.04 -1.42", "S 3.78 2.18 -1.49", "S 1.87 5.31 -1.42", "S -3.59 0.01 1.39", "S -5.53 -1.04 -1.42", "Zr -3.68 -2.13 -0.04", "S -1.78 -3.12 1.39", "S -3.66 -4.27 -1.42"], "landing_from_below": ["Au 0.00 -0.01 -1.43", "Zr -2.11 1.22 -0.30", "S -2.11 -1.22 -1.73", "S -1.82 3.06 1.36", "S -3.86 2.23 -1.57", "Zr -0.01 -2.45 -0.30", "S 1.74 -3.11 1.35", "S 0.01 -4.47 -1.57", "Zr 2.11 1.23 -0.30", "S 3.56 0.05 1.34", "S 2.11 -1.22 -1.75", "Zr 0.01 4.27 -0.06", "S 1.82 3.06 1.37", "S 0.00 2.44 -1.72", "S -1.90 5.36 -1.37", "Zr 3.70 -2.13 -0.09", "S 3.70 -4.34 -1.38", "S 5.61 -1.03 -1.38", "S 3.87 2.23 -1.57", "S 1.90 5.36 -1.38", "S -3.56 0.05 1.35", "S -5.60 -1.03 -1.38", "Zr -3.70 -2.14 -0.07", "S -1.74 -3.11 1.36", "S -3.70 -4.33 -1.38"], "top_of_the_path": ["Au 0.00 0.00 -0.27", "Zr -2.21 1.28 -0.14", "S -1.97 -1.14 -1.55", "S -1.86 3.17 1.41", "S -3.89 2.25 -1.58", "Zr 0.00 -2.55 -0.14", "S 1.81 -3.20 1.41", "S 0.00 -4.49 -1.58", "Zr 2.21 1.28 -0.15", "S 3.68 0.03 1.41", "S 1.97 -1.14 -1.55", "Zr 0.00 4.25 -0.06", "S 1.86 3.17 1.41", "S 0.00 2.27 -1.55", "S -1.87 5.36 -1.40", "Zr 3.68 -2.12 -0.06", "S 3.70 -4.30 -1.40", "S 5.57 -1.06 -1.41", "S 3.89 2.25 -1.59", "S 1.87 5.36 -1.40", "S -3.68 0.03 1.41", "S -5.57 -1.06 -1.40", "Zr -3.68 -2.12 -0.06", "S -1.81 -3.20 1.41", "S -3.70 -4.30 -1.40"]}, "run_times": ["relaxation with r²SCAN+rVV10 in our DFT code (3 atoms): 7 s on 8 vCPUs (AMD EPYC).", "starting structures, relaxed by the learned potential PET-MAD-S 1.6 (47 atoms): 32 s on 4 vCPUs (AMD EPYC).", "r²SCAN+rVV10 relaxations in our DFT code, with searches for lower electronic states, 22 runs (47 to 48 atoms): 45 to 169 s each on 16 vCPUs (AMD EPYC).", "a search for resting places and paths, by the learned potential PET-MAD-S 1.6 (48 atoms): 449 s on 8 vCPUs (AMD EPYC).", "r²SCAN+rVV10 climbing elastic band in our DFT code, with a search for lower electronic states at its top (48 atoms): 504 s on 16 vCPUs (AMD EPYC).", "single points in our DFT code, with searches for lower electronic states, by r²SCAN+rVV10, rev-vdW-DF2, RPBE, 5 runs (1 to 48 atoms): 47 to 654 s each on 16 vCPUs (AMD EPYC).", "HSE06+rVV10 single point in our DFT code, started from r²SCAN+rVV10's, with searches for lower electronic states, 5 runs (1 to 48 atoms): 10 to 45 s each on one H200.", "single points in our DFT code, with searches for lower electronic states, by r²SCAN+rVV10 (47 atoms): 79 s on 16 vCPUs (AMD EPYC).", "r²SCAN+rVV10 relaxation of the solid metal in our DFT code (1 atoms): 17 s on 8 vCPUs (AMD EPYC)."]}